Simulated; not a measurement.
{"step": "cyclo[C(CHCH)CCHCHCHCH]* + O* → cyclo[C(CHCH)CCCHCHCH]* + OH*", "face": "Mo(321)", "about": "Part of a network of reactions for the thermal atomic layer deposition of Mo on itself. The slab was cut from the crystal at rev-vdW-DF2's lattice (a = 3.149 Å), and is 8.2 Å thick, with its lowest 45% of atoms held. It has narrow (110) terraces, between close-packed steps. In rev-vdW-DF2's tests of this slab with Cl, CO and an adatom, a finer k-mesh than the energies' moved an energy of adsorption by up to 0.02 eV (0.9%), a wider cell (where the site was the same) by 0.010 eV (0.5%), and more held layers by 0.007 eV (0.4%), where the percentages are of those energies' mean size.", "method": "Plane-wave PAW DFT in our DFT code. rev-vdW-DF2 made the structures and vibrations, from starts that learned potentials proposed, and r²SCAN+rVV10, optB88-vdW and RPBE are single points on those structures. optB88-vdW is close kin to rev-vdW-DF2, so their agreement shows little, and RPBE has no dispersion, so it binds large fragments too weakly. A star marks what is adsorbed. Each fragment is alone in its cell on a clean face, where a film that grows is crowded and rough. Energies are electronic, with no zero-point energy unless they say so. The slab is Mo66, with its lowest 30 atoms held, in a cell of 1.11 nm² by 25 Å, with a dipole correction. Its k-mesh is 2×2 shifted for structures and 3×3 for energies, which are extrapolated from a Gaussian smearing of 0.2 eV. Each energy had a search for lower electronic states. rev-vdW-DF2's also tested for a magnet, and the other methods have spin only where it found one. Wavenumbers are with the slab held still, so by the reduced mass the stretch of a bond to one of its atoms is too low, by up to about half where that atom is much the lighter. Reactants and products are each at their lowest found, and apart, from runs that aren't among those timed here. Atoms count as bonded within 1.22 times the sum of their covalent radii plus 0.1 Å, and hollows of different stacking aren't told apart.", "search": "The learned potential PET-MAD began 18 scans and 40 guesses with the bonds half made, and refined the lowest, which it also tried at 24 other places. Another learned potential climbed from 32 copies of the lowest tops. DFT tried 2 of the lowest paths, and a lower one may exist. Moves between sites and conformers are taken to be faster than the step. One calculator jumped between all these structures, which is the likely cause of any warning on its trajectory's energy.", "known_errors": ["Against 15 barriers of small molecules on Ru, Rh, Ir and NiAl, derived from measurements (three are those of functionals that match molecular beams, one of them RPBE), the mean absolute error was 0.41 eV (46% of the mean size) in rev-vdW-DF2, 0.50 (55%) in r²SCAN+rVV10, 0.35 (39%) in optB88-vdW and 0.16 (18%) in RPBE. On average rev-vdW-DF2 put the 7 from the gas 0.56 eV (77%) too low, the 5 splittings on the surface 0.29 eV (31%) too low and the 3 recombinations 0.28 eV (22%) too high. In rev-vdW-DF2, 29 differences between them of over 0.2 eV (0.87 on average) were 58% off, and 86% had the right sign. So rev-vdW-DF2 missed our pass mark (0.2 eV and 25%, with differences under 50% off and 85% right in sign). RPBE met it. Trends between faces are barely tested. No measured case had a halogen, a precursor or a large ligand, or was on Mo or a silicide.", "A random 162 steps were searched again on PET-MAD alone, about three times as hard and from another seed. In rev-vdW-DF2 its top was over 0.1 eV lower (about 14% of a typical barrier) in 24, and that much higher in 11. Only 10 of the lower ones were converged saddles that lead to the products, and those were at most 0.5 eV lower.", "As a test of the program alone, VASP made r²SCAN+rVV10 single points on the same structures for 1099 steps of smaller fragments without spin. Its barriers differed from our DFT code's by a mean 0.004 eV (0.6% of their mean size), and by at most 0.03."], "outcome": "The top is a saddle that was converged on DFT's forces, with a negative curvature along its mode. DFT relaxations from its two sides gave the structures before and after it. Those could stop at 0.05 eV/Å, so either may be a shelf and no true minimum.", "top_above_the_reactants_eV": {"rev-vdW-DF2": 1.05, "r²SCAN+rVV10": 1.14, "optB88-vdW": 1.06, "RPBE": 1.04, "range": "0.10 eV, 9% of their mean size (0.09 eV without RPBE)"}, "reaction_energy_eV": {"rev-vdW-DF2": -0.19, "r²SCAN+rVV10": -0.2, "optB88-vdW": -0.21, "RPBE": -0.39, "range": "0.20 eV, 81% of their mean size (0.02 eV without RPBE)", "signs": "agree"}, "rates": {"about": "By transition-state theory, at kT/h over the highest in free energy of the top and the two sides, with no tunnelling, diffusion or count of equivalent paths. Where two fragments meet, a constant is per site, and is to be multiplied by both coverages. The adsorbate's atoms vibrate harmonically on a rigid slab, with imaginary modes and those under 50 cm⁻¹ raised to that, which understates the entropy of what is loosely bound.", "°C": [200, 300, 400], "forward": {"rev-vdW-DF2_zero_point_change_to_the_top_eV": -0.1, "rev-vdW-DF2_prefactor_over_the_top_at_300_°C_per_s": "7.1e+12", "log10_rate_constant_per_s": {"rev-vdW-DF2": [2.7, 4.5, 5.8], "r²SCAN+rVV10": [1.7, 3.7, 5.1], "optB88-vdW": [2.5, 4.4, 5.7], "RPBE": [2.8, 4.6, 5.9], "range": [1.1, 0.9, 0.8], "range_without_RPBE": [1.0, 0.8, 0.7]}}, "backward": {"rev-vdW-DF2_zero_point_change_to_the_top_eV": -0.13, "rev-vdW-DF2_prefactor_over_the_top_at_300_°C_per_s": "2.9e+12", "log10_rate_constant_per_s": {"rev-vdW-DF2": [0.6, 2.7, 4.1], "r²SCAN+rVV10": [-0.5, 1.8, 3.4], "optB88-vdW": [0.2, 2.4, 3.9], "RPBE": [-1.4, 1.0, 2.7], "range": [2.0, 1.7, 1.4], "range_without_RPBE": [1.1, 0.9, 0.7]}}}, "in_rev-vdW-DF2": {"apart": {"cyclo[C(CHCH)CCHCHCHCH]*": "C to 3 Mo (×2); H to 1 Mo (×2); C to 1 Mo (×4); C to 2 Mo (×2)", "O*": "O to 3 Mo", "cyclo[C(CHCH)CCCHCHCH]*": "C to 3 Mo (×3); H to 1 Mo; C to 1 Mo (×4); C to 2 Mo", "OH*": "O to 2 Mo"}, "along_the_path": {"before": {"eV_against_the_top_on_the_structures_mesh": -0.76, "parting_C7–H8_Å": 1.14, "forming_H8–O15_Å": 2.14, "bonded": "C to 4 Mo; H to 1 Mo (×2); C to 2 Mo (×2); C to 1 Mo (×4); C to 3 Mo; O to 3 Mo"}, "top": {"eV_against_the_top_on_the_structures_mesh": 0.0, "parting_C7–H8_Å": 1.53, "forming_H8–O15_Å": 1.27, "bonded": "C to 4 Mo; H to 1 Mo (×2); C to 2 Mo (×3); C to 1 Mo (×4); O to 3 Mo"}, "after": {"eV_against_the_top_on_the_structures_mesh": -0.92, "parting_C7–H8_Å": 3.85, "forming_H8–O15_Å": 0.97, "bonded": "C to 4 Mo; H to 1 Mo; C to 2 Mo; C to 1 Mo (×4); C to 3 Mo (×2); O to 2 Mo"}}, "at_the_top": {"bonds_to_the_slab_Å": {"C1–Mo(s)": [2.31, 2.31, 2.31, 2.31], "H2–Mo(s)": [2.09], "C3–Mo(s)": [2.29, 2.48], "C5–Mo(s)": [2.22], "C6–Mo(s)": [2.16, 2.45], "C7–Mo(s)": [2.21, 2.33], "H8–Mo(s)": [1.97], "C9–Mo(s)": [2.5], "C11–Mo(s)": [2.46], "C13–Mo(s)": [2.36], "O15–Mo(s)": [2.1, 2.13, 2.26]}, "own_bonds_Å": {"C1–H2": 1.15, "C1–C3": 1.5, "C3–C5": 1.47, "C5–C6": 1.45, "C6–C7": 1.46, "C7–C9": 1.46, "C9–C11": 1.4, "C5–C13": 1.44, "C11–C13": 1.44}, "bader_charge_e": -3.11, "bader_charges_e": {"C1": -0.74, "C3": -0.27, "C5": -0.13, "C6": -0.46, "C7": -0.48, "C9": -0.12, "C11": -0.14, "C13": -0.17, "O15": -1.11}, "work_function_eV": {"clean": 4.45, "with_it": 4.07}, "d_band_centre_of_the_bonded_atoms_when_clean_eV": -0.19, "largest_move_of_a_slab_atom_Å": 0.15, "wavenumbers_cm-1": "1479i 141 205 229 259 266 303 315 323 327 348 391 431 459 477 504 534 585 602 619 716 747 773 823 853 922 975 981 1004 1045 1107 1109 1142 1201 1255 1293 1333 1403 1431 1470 2411 2878 3044 3058 3074", "structure_Å": "C1 0.00 0.00 0.34; H2 1.00 0.04 0.92; C3 -1.14 -0.05 1.33; H4 -0.93 -0.54 2.30; C5 -2.04 1.11 1.44; C6 -1.84 2.30 0.62; C7 -2.77 3.40 0.75; H8 -1.94 4.61 1.19; C9 -3.95 3.26 1.61; H10 -4.56 4.14 1.82; C11 -4.18 2.06 2.30; H12 -5.01 1.99 3.01; C13 -3.25 0.97 2.20; H14 -3.35 0.14 2.90; O15 -1.16 5.61 1.13; Mo(s) 0.76 -1.21 -1.48; Mo(s) -1.24 0.67 -1.49; Mo(s) 1.69 1.21 -0.67; Mo(s) -1.23 -1.92 0.00; Mo(s) -3.30 -0.14 0.12; Mo(s) -3.24 2.57 -1.37; Mo(s) -0.27 3.04 -0.66; Mo(s) -2.36 5.03 -0.69; Mo(s) -5.30 1.76 0.13; Mo(s) -1.37 7.40 0.04; Mo(s) 0.64 5.33 0.04"}}, "run_times": ["a search for a fragment's poses with the learned potential PET-MAD (80 atoms): 1,011 s on 16 vCPUs (Intel Xeon).", "a search for a step's saddles with the learned potential PET-MAD (81 atoms): 1,190 s on 16 vCPUs (AMD EPYC).", "rev-vdW-DF2 search for a saddle and its ends in our DFT code, with the learned potential PET-MAD choosing the steps (81 atoms): 627 s on 16 vCPUs (AMD EPYC).", "rev-vdW-DF2 relaxation of a slab in our DFT code (66 atoms): 29 s on 16 vCPUs (AMD EPYC).", "rev-vdW-DF2 single point on a slab in our DFT code, with a search for lower electronic states, 3 runs (66 to 81 atoms): 16 to 322 s each on 16 vCPUs (AMD EPYC).", "r²SCAN+rVV10 single point on a slab in our DFT code, with a search for lower electronic states, 2 runs (66 to 81 atoms): 117 to 213 s each on 16 vCPUs (AMD EPYC).", "optB88-vdW single point on a slab in our DFT code, with a search for lower electronic states, 2 runs (66 to 81 atoms): 36 to 97 s each on 16 vCPUs (AMD EPYC, Intel Xeon).", "RPBE single point on a slab in our DFT code, with a search for lower electronic states, 2 runs (66 to 81 atoms): 34 to 99 s each on 16 vCPUs (AMD EPYC, Intel Xeon).", "searches for saddles and their ends with a learned potential, and not DFT (81 atoms): 17 s on one shared H100.", "rev-vdW-DF2 force constants of an adsorbate by finite differences in our DFT code, 3 runs (81 atoms): 438 to 964 s each on 16 vCPUs (AMD EPYC, Intel Xeon)."]}